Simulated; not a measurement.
{"formula": "CaMg3Ag", "space_group": "Cmmm", "property": "Bader charges", "method": {"name": "r²SCAN, with Bader's analysis of the density", "program": "our DFT code", "known_error": "In our tests on over 100 crystals, our DFT code's and VASP's mean charges of an element differed by 0.01 e in the median, and by about 0.3 e at most, in perchlorates, where our DFT code's match a calculation with all the electrons."}, "notes": ["Sites are numbered by element in the order of the structure's list, and are given only where an element's atoms differ by 0.05 e or more.", "A Bader charge is not an oxidation state: in a salt it's usually smaller, and in an alloy it also counts how the atoms share the space.", "Our own script averages the atoms' charges, and gives any maximum of the density on a bond between two like atoms of a non-metal or metalloid to those atoms.", "Electrons between the atoms, as in an electride, count as an atom's unless the density has a maximum there."], "values": {"mean_charges_e": {"Ca": 1.3, "Mg": 0.63, "Ag": -3.2}, "charges_of_unlike_sites_e": {"Mg1": 1.06, "Mg2": 1.31, "Mg3": 0.35}, "mean_basin_volumes_Å3": {"Ca": 17.1, "Mg": 18.6, "Ag": 49.6}}, "structure": {"cell": {"a": 8.706, "b": 12.684, "c": 4.439}, "sites": [["Ca", "4i", 0, 0.2872, 0], ["Mg", "2a", 0, 0, 0], ["Mg", "2c", 0.5, 0, 0.5], ["Mg", "8q", 0.1924, 0.1258, 0.5], ["Ag", "4g", 0.3124, 0, 0]], "relaxed_in": "r²SCAN", "starting_structure": "a calculated one from the Alexandria database"}, "ground_state": {"method": "r²SCAN", "program": "our DFT code", "energy_above_hull_meV_per_atom": 12, "magnetic_order": "none"}, "run_times": {"this_property": ["Our DFT code, r²SCAN single point with Bader charges (10 atoms, 384 k-points): 36 s on 4 vCPUs (AMD EPYC)."]}}